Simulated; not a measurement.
{"formula": "ZrMo2O8", "space_group": "C2/m", "property": "point defect", "of": {"defect": "Cl on O's site", "site": ["O", "4i", 0.3882, 0, 0.6325]}, "method": {"name": "HSE06 supercell at one k-point, with the atoms relaxed from where r²SCAN+rVV10 left them after a search in PBEsol, and corrected for its size, with r²SCAN+rVV10's changes of energy in a larger supercell of 132 atoms", "program": "VASP 6.6.1, with our DFT code for the band gap and the permittivities, and pydefect 0.10.1 for the correction", "known_error": "Twenty donors' levels were 0.13 eV from measured ones on average, but the eight deeper than 0.1 eV were 0.3 off and the worst 1.2; those tests had no larger supercell and no relaxation in the hybrid."}, "notes": ["Each charge's spin was chosen in PBEsol, at a k-point that splits degenerate levels, so a higher one may be the true one. Only the nearest neighbours are listed, so longer bonds may be left out. An element's sites are numbered in the order in which the structure lists them.", "The remaining notes are on the crystal's structure and ground state.", "In a wide-gap oxide of Ti, V, Nb, Ta, Mo or W, the gap in r²SCAN+rVV10 is typically 0 to 15% below the measured edge of absorption, by our tests."], "caution": "Some of these results are doubtful; see the notes after them.", "values": {"host_band_gap_eV": 4.43, "stable_charges": [1, 0, -1], "transition_levels": [{"charges": "+1/0", "above_valence_band_eV": 3.35, "below_conduction_band_eV": 1.08}, {"charges": "0/-1", "above_valence_band_eV": 4.24, "below_conduction_band_eV": 0.19}], "capture_of_a_carrier": {"charge_before": 0, "captures": "hole", "zero_phonon_line_eV": 3.35, "relaxation_energy_eV": 1.1, "mean_phonon_energy_meV": 85, "huang_rhys_factor": 12.9, "classical_barrier_to_nonradiative_capture_eV": 1.16, "emission_peak_if_radiative_eV": 2.25, "emission_width_at_300_K_eV": 0.75}}, "structure": {"cell": {"a": 9.713, "b": 6.024, "c": 5.383, "beta": 94.35}, "sites": [["Zr", "2a", 0, 0, 0], ["Mo", "4i", 0.3452, 0, 0.3172], ["O", "4i", 0.1612, 0, 0.284], ["O", "4i", 0.3882, 0, 0.6325], ["O", "8j", 0.107, 0.2446, 0.8243]], "relaxed_in": "r²SCAN+rVV10", "starting_structure": "a calculated one from the Materials Project"}, "ground_state": {"method": "r²SCAN+rVV10", "program": "our DFT code", "energy_above_hull_meV_per_atom": 26, "magnetic_order": "none"}, "notes_on_the_results": {"notes": ["Charges from +1 to −1 were calculated, in a supercell of 66 atoms whose images lie 9.7 Å apart. There, at one mean-value k-point, away from Γ, VASP relaxed 26 defect structures with PBEsol, and then, with r²SCAN+rVV10, the best at each charge that the defect held. A relaxation stops, often at its first step in the second functional, once it is predicted to gain under 4 meV more in the first or 8 meV in the second, and that gain is counted. One that runs out of steps may have up to 50 meV left. The size correction (after Kumagai and Oba) uses a static permittivity of 10 to 24 by axis. Each of three sites of O had its own search through the charges. The numbers here are for the site O2, on which the defect costs least in r²SCAN+rVV10, to within 0.05 eV, at a charge of 0.", "VASP then relaxed the perfect cell and three of the defect's structures in HSE06, on the same lattice but without dispersion forces. The perfect cell's atoms moved by up to 0.05 Å, which gained 0.38 eV, and the defect's structures were given the same moves beforehand. The valence-band top is the perfect cell's highest level, moved by r²SCAN's step from its k-point to the true top. The gap of 4.43 eV is HSE06's by our DFT code on r²SCAN's structure, plus the 0.14 eV by which relaxing widened it at the cell's k-point.", "With r²SCAN+rVV10, VASP also relaxed the states that are stable or nearly so in a larger supercell, of 132 atoms whose images lie 12.3 Å apart, and corrected them likewise. That changed their energies by −0.03 eV at +1, −0.01 eV at 0 and −0.02 eV at −1. HSE06 wasn't run in that cell, and its energies at those charges are given the same changes.", "As the Fermi level rises through the gap, the defect's charge goes from +1 to 0, then −1. (+1/0) lies 3.35 eV above the valence-band top and 1.08 eV below the conduction-band bottom. (0/−1) lies 4.24 eV above the valence-band top and 0.19 eV below the conduction-band bottom.", "Counting from the valence-band top, the study from r²SCAN+rVV10's energies, in HSE06's gap of 4.29 eV on r²SCAN's structure, has (+1/0) at 3.38 eV.", "At a charge of +1, it has 1 Mo at 2.24 Å, where O had 1 Mo at 1.70 Å, and lies 0.6 Å off the site. At a charge of 0, with one unpaired electron and 83% of the atoms' spin on one Mo, it has 1 Mo at 2.27 Å, where O had 1 Mo at 1.70 Å, and lies 0.6 Å off the site. At a charge of −1, with two unpaired electrons and 83% of the atoms' spin on one Mo, it has 1 Mo at 2.28 Å, where O had 1 Mo at 1.70 Å, and lies 0.6 Å off the site.", "The defect's own relaxation in HSE06 gained 0.03 eV at +1, 0.03 eV at 0 and 0.27 eV at −1.", "At a charge of 0 the defect can capture a hole from the valence-band top, which frees 3.35 eV. The atoms then move, by 2.9 amu^½ Å in mass-weighted distance, and give 1.10 eV to phonons, so the emission peaks at 2.25 eV. Of that relaxation, 0.35 eV is the correction for the cell's size, mostly for the ions' polarisation beyond it. The motion and its forces are only those within the cell. By the forces that set off that motion, the phonons' mean energy is 85 meV, and so the Huang–Rhys factor is 13. That makes the band 0.72 eV wide at half its height in the cold, and 0.75 eV at 300 K. The two states' parabolas cross 1.2 eV up, which is the classical barrier to capture without light. Any error in HSE06's gap passes into these energies. Stiff modes rule the phonons' mean energy, so the Huang–Rhys factor is a lower bound. In our one test, HSE06 put the emission of C in GaN 0.6 eV too low.", "At a charge of −1 the extra electrons spread widely from each of the search's usual starting structures that settled in PBEsol, whose conduction band lies too low. So three distorted starting structures were relaxed again at a k-point where that band lies 0.26 eV higher. None gave a settled structure with those electrons localised in the gap. A DX centre isn't ruled out.", "The levels on the other sites are only for information, and are from r²SCAN+rVV10's energies in the first supercell, counted from HSE06's valence-band top. On O1 it costs 0.23 eV more in mid-gap, and has (+1/0) at 3.46 eV; (0/−1) at 3.75 eV. On O3 it costs 0.55 eV more in mid-gap, and has (+1/0) at 3.06 eV; (0/−1) unsettled at 4.20 eV.", "In the study in r²SCAN, the last electron at a charge of −1 is bound hardly more deeply, if at all, than one that traps itself in the perfect crystal, which gains 0.34 eV with its self-interaction avoided. So it may belong or pass to the host, and that charge may not be stable. In such a compound of Mo, HSE06's gap may be too wide as well as too narrow, and the levels' depths err with it.", "The remaining notes are on the crystal's structure and ground state.", "The crystal's relaxation moved far from the starting structure.", "The crystal lies 26 meV per atom above another structure of this formula, a measured one (COD 1540280) in space group C2/c."]}, "run_times": {"this_property": ["Our DFT code, r²SCAN single point, 2 runs (11 atoms): 8 s (72 k-points) and 14 s (240 k-points) on 4 vCPUs (AMD EPYC).", "Our DFT code, r²SCAN single point with band energies (11 atoms, 72 k-points, bands at 123 k-points): 7 s on 16 vCPUs (AMD EPYC).", "Our DFT code, r²SCAN single point with band energies, 2 runs (11 atoms): 8 s (135 k-points, bands at 4 k-points) and 9 s (72 k-points, bands at 19 k-points) on 4 vCPUs (AMD EPYC).", "Our DFT code, HSE06 single point with band energies (11 atoms, 36 k-points, bands at 5 k-points): 49 s on 16 vCPUs (AMD EPYC).", "Our DFT code, r²SCAN DFPT Γ-point phonons, permittivity and Born charges with their ground state (11 atoms, 72 k-points, further k-points of its own for the field's response): 19 s on 16 vCPUs (AMD EPYC).", "pydefect, finite-size charge corrections, 36 runs: 2 to 4 s each on 4 vCPUs, summing to 85 s.", "Its runs, timed or not, include those on the perfect crystal, and the semilocal search for the defect's structures."]}}